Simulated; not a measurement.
{"film": "amorphous Ga–Zn oxide (Ga:Zn = 1:2)", "defect": "an oxygen vacancy", "method": "Plane-wave PAW DFT in VASP 6.6.1, with the potentials In_d, Ga_d_GW, Zn, O and H, at 450 eV, in a periodic amorphous cell of about 72 metal atoms, made self-consistent at the one k-point (¼, ¼, ¼). Each run begins with a rough one in PBEsol, which in a charged cell gives a BRMIX warning, as it starts from neutral atoms. Every run is a single point at a structure that r²SCAN relaxed in our DFT code, in a cell that a learned potential had quenched. A defect's structure is a minimum from a search about one site. It needn't be the lowest there, nor its charge the stable one. The cell has one defect for about 100 O, and a uniform background cancels any charge. Its O are matched to the perfect film's by the least movement, which also names any vacant site, and a distance from the defect is from the nearest of that site and its H. The O K edge is the absorption of X-rays by one O's 1s electron, in the dipole approximation, as the mean of three polarisations. The cell is made self-consistent, without spin, with a whole 1s electron or half of one taken from that O and from the cell, in the meta-GGA r²SCAN or LAK. With that density held, the empty levels are found at four special k-points. A line's energy is its level, plus the cost in total energy of the whole hole in the same functional, plus one constant for each method, which puts crystalline ZnO's highest peak at 537.6 eV, the median of seven published spectra, which span 1.1 eV. Lines are Gaussians, 1 eV wide at half height, and there are no vibrations or excitations of a second electron. Everything is for 528 to 548 eV. The edge is where the cross-section first reaches 0.25 Mb, the mean energy is weighted by it, and a peak is a maximum that stands out by 3% of the highest. An initial-state shift is the depth of r²SCAN's 1s level with no hole, less the mean in the perfect cell. For that, the levels of the half of the atoms that lie furthest from the defect are aligned with the perfect cell's. The O is the hydroxyl's, or at a vacancy the one within 4 Å whose level the vacancy changes most, up or down. It's compared with the O at the same site of the perfect film. A film's spectrum would be the mean over all its O. In, Ga and Zn count as bonded to O within 2.65, 2.35 and 2.5 Å, and to H within 2.45, 2.2 and 2.25, and H to O within 1.3.", "film's_making": "The film is modelled by 7 cubic, periodic and stoichiometric cells of 156 atoms, with no surface and no hydrogen of their own. A learned potential cooled each from a melt, at 30 K/ps from 1,900 to 700 K, at no pressure. Most compositions were cooled more slowly, but those like this one then tend to crystallise. 1 more of this film's cells was dropped for beginning to crystallise. r²SCAN relaxed the cells to zero pressure, though a cube keeps a shear stress of about 1 GPa, and aged them: it put a vacancy (neutral, and +2) or a proton at each O, or a hydride beside each metal atom, relaxed, undid that and relaxed again, and kept any form that was over 0.04 eV lower with no O–O or metal–metal bond. A wider search can still find lower ones. A sputtered or ALD film isn't made so, and its structure may differ.", "known_errors": "At three sites in r²SCAN with a whole hole, a 3×3×3 mesh in place of the four k-points changed the cross-section by 1% on average, and moved the edge and peaks by at most 0.1 eV, though a faint peak can come or go. No larger cell was tried, and no second code has repeated a spectrum.", "lab_check": "Six measured peaks of crystalline β-Ga₂O₃, In₂O₃ and Mg(OH)₂ were compared with our nearest ones. On the scale that we had fixed beforehand, from the highest peaks of ZnO and MgO, r²SCAN's with a whole hole were 1.0 eV off on average, or 30% of the peaks' spacing, which misses our bar of 15%. That matched different peaks of MgO, so after seeing the spectra we set the scale here on ZnO alone. On it the miss is 0.5 eV (15%) with a whole hole in either functional, which is no fresh test. Half a hole does as well on the oxides, but gives no separate first peak in the hydroxide. The heights weren't checked, and we found no measured spectrum of a film like these or of a defect.", "series": "O K edges: oxygen vacancies in amorphous Ga–Zn oxide (Ga:Zn = 1:2)", "cell": {"name": "cell 7, site 107", "atoms_with_no_defect": "Ga24 Zn48 O84", "side_Å": 12.62, "film's_density_g/cm³": 5.14}, "charge": "0", "metals_about_the_vacant_site_in_the_perfect_film": "GaZn3", "atoms_within_4_Å_of_the_defect_or_described_below,_by_their_numbers_in_this_cell,_xyz_in_Å": "the vacant site: 0.00 0.00 0.00; Zn 57: 1.06 -0.58 0.69; Ga 7: -1.28 -0.48 1.02; Zn 58: 0.68 2.13 -1.01; O 129: 2.52 -0.77 -0.44; O 126: -1.29 1.19 2.03; Zn 36: 1.64 -0.51 -2.11; O 149: -2.75 -0.31 -0.15; Zn 42: 0.67 1.61 2.25; O 137: 1.64 2.30 0.58; O 132: 0.68 1.09 -2.58; O 124: 1.69 -0.12 2.52; O 81: 0.25 -1.80 -2.74; O 92: -1.14 2.94 -0.95; O 90: -1.79 -2.02 1.96; Zn 62: -1.86 2.80 0.96; O 102: 0.36 -3.64 -0.32; Zn 55: -0.59 -3.44 1.39; Ga 6: -0.45 -3.26 -1.94; Zn 29: -2.78 2.04 -1.82; Zn 48: -0.83 0.73 -3.76; Zn 32: -3.27 -2.14 -0.68", "about_this_form": ["The perfect film here is a lower form of the cell, to which the search for this defect led."], "O": "atom 129", "is": "the most changed O within 4 Å", "neighbours_(and_how_many_O_each_metal_has)": "Zn at 1.86 Å (2 O), Zn at 1.90 Å (4 O), Zn at 2.05 Å (4 O), Zn at 2.10 Å (4 O)", "from_the_defect_Å": 2.67, "in_the_perfect_film": "Zn at 1.90 Å (4 O), Zn at 1.93 Å (4 O), Zn at 1.98 Å (4 O), Zn at 2.08 Å (4 O)", "moved_from_there_Å": 0.17, "initial-state_shift_in_r²SCAN_eV": -0.04, "of_which_the_change_from_the_perfect_film_eV": 0.5, "absorption_in_the_perfect_film": {"cross-section_in_Mb_at_every_0.5_eV_from_528_eV": {"r²SCAN, whole hole": "0.00 0.00 0.00 0.00 0.00 0.01 0.04 0.10 0.25 0.46 0.72 0.90 0.92 0.95 0.88 0.76 0.78 0.87 0.89 0.89 0.85 0.69 0.52 0.43 0.35 0.29 0.32 0.37 0.40 0.44 0.48 0.50 0.54 0.57 0.52 0.46 0.42 0.43 0.45 0.43 0.40", "r²SCAN, half a hole": "0.00 0.00 0.00 0.00 0.01 0.03 0.07 0.15 0.25 0.38 0.56 0.78 0.97 0.99 0.88 0.83 0.91 1.03 1.06 1.07 1.05 0.92 0.76 0.57 0.41 0.40 0.44 0.44 0.46 0.49 0.52 0.58 0.66 0.68 0.60 0.52 0.51 0.53 0.51 0.46 0.45", "LAK, whole hole": "0.00 0.00 0.00 0.00 0.00 0.02 0.05 0.15 0.32 0.55 0.79 0.87 0.87 0.91 0.81 0.71 0.77 0.84 0.84 0.84 0.79 0.64 0.49 0.41 0.32 0.28 0.32 0.36 0.38 0.42 0.45 0.48 0.53 0.55 0.51 0.44 0.40 0.42 0.44 0.43 0.41"}, "peaks_in_eV_(and_Mb)": {"r²SCAN, whole hole": "534.5 (0.95), 536.8 (0.89), 544.4 (0.57), 547.0 (0.45)", "r²SCAN, half a hole": "534.3 (1.01), 537.6 (1.07), 544.3 (0.68)", "LAK, whole hole": "534.4 (0.91), 537.5 (0.84), 544.4 (0.55), 547.1 (0.44)"}, "edge_eV": {"r²SCAN, whole hole": 531.99, "r²SCAN, half a hole": 532.01, "LAK, whole hole": 531.82}, "mean_energy_eV": {"r²SCAN, whole hole": 538.88, "r²SCAN, half a hole": 539.13, "LAK, whole hole": 538.8}}, "absorption_with_the_defect": {"cross-section_in_Mb_at_every_0.5_eV_from_528_eV": {"r²SCAN, whole hole": "0.00 0.00 0.00 0.00 0.00 0.00 0.03 0.12 0.29 0.49 0.63 0.75 0.92 1.03 0.99 0.91 0.87 0.94 0.91 0.78 0.69 0.59 0.50 0.47 0.42 0.35 0.34 0.37 0.36 0.36 0.38 0.37 0.37 0.42 0.46 0.45 0.44 0.44 0.45 0.48 0.50", "r²SCAN, half a hole": "0.00 0.00 0.00 0.00 0.00 0.02 0.07 0.17 0.34 0.47 0.55 0.68 0.89 1.04 1.02 0.94 1.00 1.17 1.16 1.08 0.94 0.75 0.66 0.60 0.49 0.44 0.45 0.45 0.43 0.45 0.44 0.42 0.45 0.51 0.50 0.48 0.49 0.50 0.53 0.55 0.54", "LAK, whole hole": "0.00 0.00 0.00 0.00 0.00 0.01 0.06 0.17 0.33 0.52 0.65 0.78 0.92 0.97 0.93 0.89 0.88 0.92 0.85 0.71 0.63 0.54 0.48 0.45 0.40 0.34 0.34 0.35 0.34 0.34 0.36 0.34 0.35 0.41 0.45 0.44 0.43 0.42 0.44 0.48 0.49"}, "peaks_in_eV_(and_Mb)": {"r²SCAN, whole hole": "534.6 (1.03), 536.7 (0.95)", "r²SCAN, half a hole": "534.6 (1.05), 536.7 (1.19)", "LAK, whole hole": "534.5 (0.97), 536.5 (0.92), 545.1 (0.45)"}, "edge_eV": {"r²SCAN, whole hole": 531.91, "r²SCAN, half a hole": 531.74, "LAK, whole hole": 531.77}, "mean_energy_eV": {"r²SCAN, whole hole": 538.74, "r²SCAN, half a hole": 538.89, "LAK, whole hole": 538.65}}, "change_from_the_perfect_film_eV": {"edge": {"r²SCAN, whole hole": -0.09, "r²SCAN, half a hole": -0.27, "LAK, whole hole": -0.05}, "mean energy": {"r²SCAN, whole hole": -0.15, "r²SCAN, half a hole": -0.24, "LAK, whole hole": -0.15}}, "run_times": ["r²SCAN ground state, with core levels and field gradients, in VASP, 2 runs (155 to 156 atoms): 368 to 477 s each on 16 vCPUs (AMD EPYC, Intel Xeon).", "r²SCAN single point with a core hole, and its absorption at that density, in VASP, 2 runs (155 to 156 atoms): 1,628 to 2,054 s each on 16 vCPUs (AMD EPYC).", "r²SCAN single point with half a core hole, and its absorption at that density, in VASP, 2 runs (155 to 156 atoms): 1,698 to 1,741 s each on 16 vCPUs (AMD EPYC).", "LAK single point with a core hole, and its absorption at that density, in VASP, 2 runs (155 to 156 atoms): 1,435 to 1,997 s each on 16 vCPUs (AMD EPYC).", "LAK ground state, with core levels and field gradients, in VASP, 2 runs (155 to 156 atoms): 497 to 519 s each on 16 vCPUs (AMD EPYC, Intel Xeon)."]}